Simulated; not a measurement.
{"step": "CCCHO* → CCCO* + H*", "face": "Ru(10-15)", "about": "Part of a network of reactions for the thermal atomic layer deposition of Ru on itself. The slab was cut from the crystal at rev-vdW-DF2's lattice (a = 2.711, c = 4.276 Å), and is 7.2 Å thick, with its lowest 50% of atoms held. It has narrow (0001) terraces, between steps of both close-packed sorts. In rev-vdW-DF2's tests of this slab with Cl, CO and an adatom, a finer k-mesh than the energies' moved an energy of adsorption by up to 0.01 eV (0.6%), a wider cell (where the site was the same) by 0.01 eV (0.6%), and more held layers by 0.13 eV (7.0%), where the percentages are of those energies' mean size.", "method": "Plane-wave PAW DFT in our DFT code. rev-vdW-DF2 made the structures and vibrations, from starts that learned potentials proposed, and r²SCAN+rVV10, optB88-vdW and RPBE are single points on those structures. optB88-vdW is close kin to rev-vdW-DF2, so their agreement shows little, and RPBE has no dispersion, so it binds large fragments too weakly. A star marks what is adsorbed. Each fragment is alone in its cell on a clean face, where a film that grows is crowded and rough. Energies are electronic, with no zero-point energy unless they say so. The slab is Ru80, with its lowest 40 atoms held, in a cell of 1.35 nm² by 22.5 Å, with a dipole correction. Its k-mesh is 2×2 shifted for structures and 3×3 for energies, which are extrapolated from a Gaussian smearing of 0.2 eV. Each energy had a search for lower electronic states. rev-vdW-DF2's also tested for a magnet, and the other methods have spin only where it found one. Wavenumbers are with the slab held still, so by the reduced mass the stretch of a bond to one of its atoms is too low, by up to about half where that atom is much the lighter. Reactants and products are each at their lowest found, and apart, from runs that aren't among those timed here. Atoms count as bonded within 1.22 times the sum of their covalent radii plus 0.1 Å, and hollows of different stacking aren't told apart.", "search": "The learned potential PET-MAD began 18 scans and 40 guesses with the bonds half made, and refined the lowest, which it also tried at 24 other places. Another learned potential climbed from 32 copies of the lowest tops. DFT tried 3 of the lowest paths, and a lower one may exist. Moves between sites and conformers are taken to be faster than the step. One calculator jumped between all these structures, which is the likely cause of any warning on its trajectory's energy.", "known_errors": ["Against 15 barriers of small molecules on Ru, Rh, Ir and NiAl, derived from measurements (three are those of functionals that match molecular beams, one of them RPBE), the mean absolute error was 0.41 eV (46% of the mean size) in rev-vdW-DF2, 0.50 (55%) in r²SCAN+rVV10, 0.35 (39%) in optB88-vdW and 0.16 (18%) in RPBE. On average rev-vdW-DF2 put the 7 from the gas 0.56 eV (77%) too low, the 5 splittings on the surface 0.29 eV (31%) too low and the 3 recombinations 0.28 eV (22%) too high. In rev-vdW-DF2, 29 differences between them of over 0.2 eV (0.87 on average) were 58% off, and 86% had the right sign. So rev-vdW-DF2 missed our pass mark (0.2 eV and 25%, with differences under 50% off and 85% right in sign). RPBE met it. Trends between faces are barely tested. No measured case had a halogen, a precursor or a large ligand, or was on Mo or a silicide.", "A random 162 steps were searched again on PET-MAD alone, about three times as hard and from another seed. In rev-vdW-DF2 its top was over 0.1 eV lower (about 14% of a typical barrier) in 24, and that much higher in 11. Only 10 of the lower ones were converged saddles that lead to the products, and those were at most 0.5 eV lower.", "As a test of the program alone, VASP made r²SCAN+rVV10 single points on the same structures for 1099 steps of smaller fragments without spin. Its barriers differed from our DFT code's by a mean 0.004 eV (0.6% of their mean size), and by at most 0.03."], "outcome": "The top is a saddle that was converged on DFT's forces, with a negative curvature along its mode. DFT relaxations from its two sides gave the structures before and after it. Those could stop at 0.05 eV/Å, so either may be a shelf and no true minimum.", "top_above_the_reactants_eV": {"rev-vdW-DF2": 0.56, "r²SCAN+rVV10": 0.62, "optB88-vdW": 0.6, "RPBE": 0.46, "range": "0.16 eV, 29% of their mean size (0.06 eV without RPBE)"}, "reaction_energy_eV": {"rev-vdW-DF2": -0.12, "r²SCAN+rVV10": -0.09, "optB88-vdW": -0.1, "RPBE": -0.23, "range": "0.14 eV, 104% of their mean size (0.03 eV without RPBE)", "signs": "agree"}, "rates": {"about": "By transition-state theory, at kT/h over the highest in free energy of the top and the two sides, with no tunnelling, diffusion or count of equivalent paths. Where two fragments meet, a constant is per site, and is to be multiplied by both coverages. The adsorbate's atoms vibrate harmonically on a rigid slab, with imaginary modes and those under 50 cm⁻¹ raised to that, which understates the entropy of what is loosely bound.", "°C": [200, 300, 400], "forward": {"rev-vdW-DF2_zero_point_change_to_the_top_eV": -0.15, "rev-vdW-DF2_prefactor_over_the_top_at_300_°C_per_s": "1.8e+13", "log10_rate_constant_per_s": {"rev-vdW-DF2": [8.7, 9.6, 10.2], "r²SCAN+rVV10": [8.1, 9.1, 9.8], "optB88-vdW": [8.3, 9.3, 9.9], "RPBE": [9.8, 10.5, 11.0], "range": [1.7, 1.4, 1.2], "range_without_RPBE": [0.6, 0.5, 0.4]}}, "backward": {"rev-vdW-DF2_zero_point_change_to_the_top_eV": 0.0, "rev-vdW-DF2_prefactor_over_the_top_at_300_°C_per_s": "4.7e+12", "log10_rate_constant_per_s": {"rev-vdW-DF2": [5.3, 6.6, 7.5], "r²SCAN+rVV10": [5.0, 6.3, 7.3], "optB88-vdW": [5.2, 6.5, 7.4], "RPBE": [5.3, 6.6, 7.5], "range": [0.3, 0.3, 0.2], "range_without_RPBE": [0.3, 0.3, 0.2]}}}, "in_rev-vdW-DF2": {"apart": {"CCCHO*": "C to 3 Ru; C to 2 Ru; C to 1 Ru; O to 1 Ru", "CCCO*": "C to 3 Ru; C to 2 Ru; C to 1 Ru", "H*": "H to 2 Ru"}, "along_the_path": {"before": {"eV_against_the_top_on_the_structures_mesh": -0.02, "parting_C3–H4_Å": 1.28, "bonded": "C to 3 Ru; C to 2 Ru; C to 1 Ru; H to 1 Ru"}, "top": {"eV_against_the_top_on_the_structures_mesh": 0.0, "parting_C3–H4_Å": 1.47, "bonded": "C to 3 Ru; C to 2 Ru; C to 1 Ru; H to 1 Ru"}, "after": {"eV_against_the_top_on_the_structures_mesh": -0.66, "parting_C3–H4_Å": 2.93, "bonded": "C to 3 Ru; C to 2 Ru; C to 1 Ru; H to 3 Ru"}}, "at_the_top": {"bonds_to_the_slab_Å": {"C1–Ru(s)": [2.01, 2.04, 2.1], "C2–Ru(s)": [2.09, 2.2], "C3–Ru(s)": [2.16], "H4–Ru(s)": [1.71]}, "own_bonds_Å": {"C1–C2": 1.42, "C2–C3": 1.45, "C3–O5": 1.2}, "bader_charge_e": -0.95, "bader_charges_e": {"C1": -0.48, "C2": -0.26, "C3": 0.91, "H4": -0.07, "O5": -1.05}, "work_function_eV": {"clean": 4.87, "with_it": 5.24}, "d_band_centre_of_the_bonded_atoms_when_clean_eV": -1.45, "largest_move_of_a_slab_atom_Å": 0.13, "wavenumbers_cm-1": "409i 71 160 239 336 376 394 473 552 611 732 864 1214 1754 1768", "structure_Å": "C1 0.00 0.00 -0.04; C2 1.16 0.14 0.76; C3 1.43 1.16 1.75; H4 2.83 1.57 1.60; O5 0.98 1.58 2.78; Ru(s) 0.19 1.49 -1.50; Ru(s) 0.49 -1.32 -1.52; Ru(s) -1.91 -0.15 -0.63; Ru(s) 2.47 1.71 -0.06; Ru(s) 2.71 -0.98 -0.09"}}, "run_times": ["a search for a fragment's poses with the learned potential PET-MAD (85 atoms): 738 s on 16 vCPUs (Intel Xeon).", "a search for a step's saddles with the learned potential PET-MAD (85 atoms): 589 s on 16 vCPUs (AMD EPYC).", "rev-vdW-DF2 search for a saddle and its ends in our DFT code, with the learned potential PET-MAD choosing the steps, 2 runs (85 atoms): 460 to 1,252 s each on 16 vCPUs (AMD EPYC).", "rev-vdW-DF2 relaxation of a slab in our DFT code (80 atoms): 45 s on 16 vCPUs (AMD EPYC).", "rev-vdW-DF2 single point on a slab in our DFT code, with a search for lower electronic states, 3 runs (80 to 85 atoms): 29 to 941 s each on 16 vCPUs (AMD EPYC).", "r²SCAN+rVV10 single point on a slab in our DFT code, with a search for lower electronic states, 2 runs (80 to 85 atoms): 156 to 226 s each on 16 vCPUs (AMD EPYC).", "optB88-vdW single point on a slab in our DFT code, with a search for lower electronic states, 2 runs (80 to 85 atoms): 54 to 65 s each on 16 vCPUs (AMD EPYC).", "RPBE single point on a slab in our DFT code, with a search for lower electronic states, 2 runs (80 to 85 atoms): 37 to 101 s each on 16 vCPUs (AMD EPYC, Intel Xeon).", "searches for saddles and their ends with a learned potential, and not DFT (85 atoms): 40 s on one shared H100.", "rev-vdW-DF2 force constants of an adsorbate by finite differences in our DFT code (85 atoms): 579 s on 16 vCPUs (AMD EPYC)."]}